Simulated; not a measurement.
{"formula": "Tb2S3", "space_group": "Pnma", "property": "point defect", "of": {"defect": "Tb vacancy", "site": ["Tb", "4c", 0.1919, 0.25, 0.504]}, "method": {"name": "HSE06 supercell at one k-point, with the atoms held where r²SCAN left them after a search in PBEsol, and corrected for its size", "program": "VASP 6.6.1, with our DFT code for the band gap and the permittivities, and pydefect 0.10.1 for the correction"}, "notes": ["At a charge of −1 or above, the vacancy's holes can bond the anions around it in many ways. So further starting structures brought those anions together, or moved one towards the empty site. The most promising new structures, if any, were also relaxed in r²SCAN, and count where it finds them clearly lower. A still lower one isn't ruled out.", "Only the nearest neighbours are listed, so longer bonds may be left out.", "The remaining notes are on the crystal's structure and ground state.", "Tb is calculated as trivalent, with its 4f electrons held in the core, so their moment and levels are left out. Its PAW file is pslibrary's, regenerated with an added f projector that was set by agreement with VASP."], "caution": "Some of these results are doubtful; see the notes after them.", "structure": {"cell": {"a": 10.676, "b": 3.886, "c": 10.503}, "sites": [["Tb", "4c", 0.01, 0.25, 0.1866], ["Tb", "4c", 0.1919, 0.25, 0.504], ["S", "4c", 0.1193, 0.25, 0.9444], ["S", "4c", 0.2724, 0.25, 0.1961], ["S", "4c", 0.454, 0.25, 0.8731]], "relaxed_in": "r²SCAN", "starting_structure": "a calculated one from the Materials Project"}, "values": {"host_band_gap_eV": 1.32, "stable_charges": null, "transition_levels": [{"charges": "+1/-3", "above_valence_band_eV": null, "below_conduction_band_eV": null}]}, "ground_state": {"method": "r²SCAN", "program": "our DFT code", "energy_above_hull_meV_per_atom": 0, "magnetic_order_without_4f_moments": "none"}, "notes_on_the_results": {"notes": ["Charges from +1 to −3 were calculated, in a supercell of 60 atoms whose images lie 10.5 Å apart. There, at one mean-value k-point, away from Γ, VASP relaxed 39 defect structures with PBEsol, and then, with r²SCAN, the best at each charge that the defect held. A relaxation stops, often at its first step in the second functional, once it is predicted to gain under 4 meV more in the first or 8 meV in the second, and that gain is counted. One that runs out of steps may have up to 50 meV left. The size correction (after Kumagai and Oba) uses a static permittivity of 16.9 to 18.4 by axis. Of two sites it is on the one that is lowest at a charge of −3, by 0.08 eV in PBEsol. Its other charges were started only there, and on another site its levels may differ.", "VASP then ran HSE06 on three of the defect's structures and on the perfect cell, with the atoms held. Those are the states that were stable in r²SCAN or might become so, and the hybrid hasn't tested any other charge. The valence-band top is the perfect cell's highest level, moved by r²SCAN's step from its k-point to the true top, and the gap of 1.3 eV is HSE06's by our DFT code. The 4f electrons of Tb are held in the core, so any band edge, level or trapping that they would bring is left out.", "As the Fermi level rises through the gap, the defect's charge seems to go from +1 to −3. (+1/−3) isn't settled: at a charge of −2, its hole might trap itself in so polar a crystal, and no distortion that would trap it was calculated. Whatever that state's energy, the charges −1 and −3 cross 0.86 eV above the valence-band top and 0.46 eV below the conduction-band bottom. The charge of +1 may not be stable at all, since the state at a charge of −2 may lie lower.", "Counting from the valence-band top, the study from r²SCAN's energies, in the same gap, has (+1/−3) unsettled at 0.85 eV.", "At a charge of −3, its 8 nearest S (at first 2.83 to 3.35 Å away) move about 0.1 Å outwards. At a charge of +1, one S atom nearby moves 2.3 Å towards the site, and then has 2 S at 2.10 Å.", "These further numbers aren't settled. By HSE06's own states, at +1, −1 and −3, (+1/−3) lies 0.41 eV below the conduction-band bottom.", "The remaining notes are on the crystal's structure and ground state.", "At its size, the gap in r²SCAN is typically 20 to 40% too narrow, by our tests, and can be under half the real one."], "on_the_method": {"known_error": "This sort of defect wasn't checked systematically, but donors' levels deeper than 0.1 eV were 0.3 eV from measured ones on average, and anion vacancies' 0.5 eV."}}, "run_times": {"this_property": ["Our DFT code, r²SCAN single point (20 atoms, 24 k-points): 10 s on 4 vCPUs (AMD EPYC).", "Our DFT code, HSE06 single point (20 atoms, 32 k-points): 84 s on 32 vCPUs (AMD EPYC).", "Our DFT code, r²SCAN single point with band energies (20 atoms, 48 k-points, bands at 4 k-points): 20 s on 4 vCPUs (AMD EPYC).", "Our DFT code, r²SCAN DFPT Γ-point phonons, permittivity and Born charges with their ground state (20 atoms, 72 k-points, 432-point k-mesh for the field's response in a reduced basis): 13 min on 16 vCPUs (AMD EPYC).", "pydefect, finite-size charge corrections, 42 runs: 2 to 4 s each on 4 vCPUs, summing to 1.8 min.", "Its runs, timed or not, include those on the perfect crystal, and the semilocal search for the defect's structures."]}}